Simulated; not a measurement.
{"formula": "Y2Rh5Al2Sn", "space_group": "P4/mbm", "property": "relaxed structure and formation energy", "method": {"name": "r²SCAN", "program": "dft", "known_error": "On alloys and other crystals with few anions or none in our tests, it missed measured formation enthalpies by 0.05 eV per atom and volumes by 1.5% on average. Its competing phases and elements may have used any of our builds. Put on one zero, their energies agreed within 0.13 meV per atom in nine of ten, but about one magnetic run in fifty ended in another state."}, "notes": ["A learned potential took the relaxation's first steps, and DFT finished it. No distortion of lower symmetry was looked for, except any that an order of spins or orbitals brings, so the crystal may be unstable against one.", "The values with spin–orbit coupling rest on a further run, with no atom moved. All the others leave it out.", "The hull is built from a list of measured and predicted phases of these elements, in the same method. Most of those were relaxed by a learned potential and then loosely by DFT, which in a few left the potential's cell as it was.", "In our tests the cohesive energies of 22 transition metals missed by 0.4 eV per atom on average, and a compound carries its elements' errors in proportion.", "The states at the Fermi level are averaged over about 0.1 eV.", "A label such as Rh1 counts that element's sites, in the structure's order.", "The formation energy is relative to hcp Y (ferromagnetic in r²SCAN, unlike the real metal; the moments lower that metal by about 40 meV per Y atom), fcc Rh, fcc Al and grey Sn.", "Our list of phases has no other structure of this formula, so none was compared.", "r²SCAN puts grey tin, the reference for Sn, about 0.1 eV per atom too far below white tin, the metal (against the real difference in Mehl et al., arXiv:2010.07168). So a metal's formation energy can be about 0.1 eV too high for each Sn atom, as our fit to measured intermetallics also finds, with a wide scatter. That changes its energy above the hull only where elemental Sn is a competing phase."], "values": {"formation_energy_eV_per_atom": -0.919, "energy_above_hull_meV_per_atom": 65, "cohesive_energy_eV_per_atom": 5.51, "band_gap_eV": 0.0, "states_at_fermi_level_per_eV_per_atom": 0.15, "unenhanced_sommerfeld_coefficient_mJ_per_K2_per_mol_of_atoms": 0.35, "density_g_per_cm3": 8.45, "volume_Å3_per_atom": 16.99, "magnetic_order": "none", "formation_energy_with_spin_orbit_eV_per_atom": -0.915, "band_gap_with_spin_orbit_eV": 0.0, "states_at_fermi_level_with_spin_orbit_per_eV_per_atom": 0.15, "dimensions_of_bonding": 3, "is_polar": false, "nearest_neighbours_Å": {"Rh–Al": 2.43, "Rh–Sn": 2.79, "Y–Al": 2.83}, "neighbours": {"Y": "3 Al (1 at 2.83 and 2 at 2.98 Å), 10 Rh (2 at 3.01, 4 at 3.09 and 4 at 3.18 Å) and 2 Y at 3.50 Å", "Rh1": "4 Al at 2.43 Å, 4 Rh at 2.94 Å and 4 Y at 3.01 Å", "Rh2": "2 Al at 2.47 Å (90° apart), 2 Sn at 2.79 Å, 4 Rh (1 at 2.94, 2 at 3.07 and 1 at 3.10 Å) and 4 Y (2 at 3.09 and 2 at 3.18 Å)", "Al": "6 Rh (2 at 2.43 and 4 at 2.47 Å) and 3 Y (1 at 2.83 and 2 at 2.98 Å)", "Sn": "8 Rh at 2.79 Å [cube]"}, "shortest_distances_of_other_pairs_Å": {"Al–Al": 3.39, "Sn–Sn": 3.5, "Y–Sn": 3.64, "Al–Sn": 3.92}, "lowest_mixture_of_other_formulas": [{"formula": "RhAl", "space_group": "Pm-3m", "share_of_atoms": 0.4, "formation_energy_eV_per_atom": -1.167, "structure_is_from": "the Materials Project"}, {"formula": "YRh2", "space_group": "Fd-3m", "share_of_atoms": 0.3, "formation_energy_eV_per_atom": -0.774, "structure_is_from": "the Materials Project"}, {"formula": "YRhSn", "space_group": "P-62m", "share_of_atoms": 0.3, "formation_energy_eV_per_atom": -0.951, "structure_is_from": "the Materials Project"}], "energy_above_that_mixture_meV_per_atom": 65}, "structure": {"cell": {"a": 9.859, "c": 3.497}, "sites": [["Y", "4g", 0.1758, 0.6758, 0], ["Rh", "2c", 0, 0.5, 0.5], ["Rh", "8j", 0.0684, 0.2094, 0.5], ["Al", "4g", 0.3785, 0.8785, 0], ["Sn", "2a", 0, 0, 0]], "relaxed_in": "r²SCAN", "before_relaxation": {"source": "a calculated one from the Alexandria database", "space_group": "P4/mbm", "cell": {"a": 9.912, "c": 3.534}, "sites": [["Y", "4g", 0.1756, 0.6756, 0], ["Rh", "2c", 0, 0.5, 0.5], ["Rh", "8j", 0.0687, 0.2092, 0.5], ["Al", "4g", 0.3786, 0.8786, 0], ["Sn", "2a", 0, 0, 0]]}}, "notes_on_the_results": {"notes": ["No lower state came from starting with parallel spins.", "Its electrons could fill whole bands, but these overlap the next by at least 1.60 eV."]}, "run_times": {"relaxation_and_ground_state": ["The learned potential PET-MAD, first guess at the structure, which DFT may not use (20 atoms): 10 s on 4 vCPUs (AMD EPYC).", "r²SCAN single point, 4 runs (20 atoms): from 17 s (90 k-points, light settings) to 43 s (90 k-points, spin-polarised, light settings) on 4 vCPUs (Intel Xeon), summing to 2.1 min.", "r²SCAN single point (20 atoms, 252 k-points): 21 s on 16 vCPUs (Intel Xeon).", "r²SCAN relaxation (20 atoms, 108 k-points, 6 steps): 16 s on 16 vCPUs (Intel Xeon).", "r²SCAN single point with band energies (20 atoms, 126 k-points, bands at 96 k-points): 31 s on 16 vCPUs (Intel Xeon).", "r²SCAN single point with density of states (20 atoms, 81 k-points, 648-point k-mesh for the density of states): 28 s on 16 vCPUs (Intel Xeon).", "r²SCAN+SOC single point with density of states (20 atoms, 81 k-points, 648-point k-mesh for the density of states): 70 s on 16 vCPUs (Intel Xeon).", "Together these used 53 vCPU-minutes."]}}